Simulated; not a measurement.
{"formula": "CsHgSbTe3", "space_group": "Cmc2_1", "property": "spin–orbit splittings at the band edges", "method": {"name": "r²SCAN with spin–orbit coupling", "program": "dft", "known_error": "In our tests on 11 semiconductors with no atom heavier than tellurium, r²SCAN's split-off energies were typically 5% under the measured ones (in Carrier and Wei, arXiv:cond-mat/0403409), while its gaps are usually too narrow, and its spin splittings have had only one test against measurement (Sakano et al., arXiv:1205.3005)."}, "notes": ["The bands, and so the gap, were made self-consistent with spin–orbit coupling, with no atom moved.", "Coordinates of k are in the reciprocal axes of the conventional cell.", "The remaining notes are on the crystal's structure and ground state.", "Without spin–orbit coupling, a narrow gap in r²SCAN+rVV10 of a compound of Sb, Te, Hg or Tl can be too wide as well as too narrow."], "caution": "Some of these results are doubtful; see the notes after them.", "values": {"r²SCAN_gap_without_the_coupling_eV": 0.43, "r²SCAN_gap_with_the_coupling_eV": 0.37, "valence_top_at": "near k = (0.25, 0, 0)", "conduction_bottom_at": "near k = (0.01, 0.04, 0)", "valence_spin_splitting_meV": 3, "conduction_spin_splitting_meV": 11, "conduction_spin_splitting_coefficient_α_eV_Å": 0.28}, "structure": {"cell": {"a": 4.517, "b": 16.417, "c": 11.837}, "sites": [["Cs", "4a", 0, 0.2514, 0], ["Hg", "4a", 0, 0.4469, 0.4952], ["Sb", "4a", 0, 0.0058, 0.7424], ["Te", "4a", 0, 0.0584, 0.5076], ["Te", "4a", 0, 0.3695, 0.2858], ["Te", "4a", 0, 0.376, 0.7115]], "relaxed_in": "r²SCAN+rVV10", "starting_structure": "a calculated one, made by putting other elements into a structure from the Materials Project or the Crystallography Open Database and relaxing it with the learned potential PET-OMat"}, "ground_state": {"method": "r²SCAN+rVV10", "program": "dft", "energy_above_hull_meV_per_atom": 0, "magnetic_order": "none"}, "notes_on_the_results": {"notes": ["In so narrow a gap the coupling may have inverted the bands, which this calculation doesn't check.", "r²SCAN's gap with the coupling, 0.37 eV, is well under HSE06's with spin–orbit coupling, 0.66, which can make the spin splittings many times too large.", "Without the coupling, neither edge is a threefold level that lies clear of the other bands, so no split-off energy is given.", "Spins at the valence edge: the band's two branches lie 3.2 meV apart. The edge is a valley away from the k-points at which time reversal makes them meet, so it has no linear coefficient. Of such points the band comes nearest to the edge at Γ, 266 meV lower, near which its branches part by 2αk, with α of 0.74 eV Å along [1 0 0], 0.08 along [0 1 0], and next to nothing at right angles to both.", "Spins at the conduction edge: the band's two branches lie 11 meV apart. The edge lies 0.025 Å⁻¹ from Γ, where time reversal makes them meet, and 2.3 meV lower than the band there. Near Γ they part by 2αk, with a linear coefficient α of 0.28 eV Å along [1 0 0] and next to nothing across it. The spins keep mostly to one axis, along [0 1 0]. Their component along it makes up 98% of their squared length, with each direction of k weighted by its splitting squared. Rashba's pattern makes up 65% of the spins' squared length, with the same weights."]}, "run_times": {"this_property": ["r²SCAN single point, 2 runs (12 atoms): 18 s (24 k-points) and 42 s (120 k-points) on 4 vCPUs (Intel Xeon).", "r²SCAN single point with band energies, 2 runs (12 atoms, 81 k-points): 10 s (bands at 39 k-points) and 23 s (bands at 83 k-points) on 16 vCPUs.", "r²SCAN single point with band energies (12 atoms, 81 k-points, bands at 17 k-points): 49 s on 4 vCPUs (Intel Xeon).", "r²SCAN+SOC single point with band energies (12 atoms, 48 k-points, with a search for the band edges over many further k-points): 2.2 min on 16 vCPUs (Intel Xeon).", "Together these used 52 vCPU-minutes."]}}